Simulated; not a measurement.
{"formula": "Cs2CaMnBr6", "space_group": "P-3m1", "property": "band gap", "method": {"name": "HSE06, without phonons or spin–orbit coupling", "program": "dft"}, "notes": ["Whether the gap is direct is judged in the zone of the magnetic cell, which is twice as large as the crystal's primitive cell and folds its bands.", "Excitations within a partly filled d shell can absorb light far below this gap.", "The remaining notes are on the crystal's structure and ground state.", "r²SCAN+U+rVV10 can choose the wrong magnetic order, or give one to a crystal that really has none."], "structure": {"cell": {"a": 7.641, "c": 6.744}, "sites": [["Cs", "2d", "1/3", "2/3", 0.262], ["Ca", "1a", 0, 0, 0], ["Mn", "1b", 0, 0, 0.5], ["Br", "6i", 0.1665, 0.8335, 0.7337]], "relaxed_in": "r²SCAN+U+rVV10 (U = 1.7 eV on Mn)", "starting_structure": "a calculated one from the Alexandria database"}, "values": {"band_gap_eV": 4.63, "gap_type": "indirect, but nearly direct", "least_direct_gap_eV": 4.65, "sizes_of_the_largest_moments_within_atomic_spheres_μB": {"Mn": 4.56}}, "ground_state": {"method": "r²SCAN+U+rVV10", "program": "dft", "energy_above_hull_meV_per_atom": 16, "band_gap_eV": 3.91, "magnetic_order": "antiferromagnetic"}, "notes_on_the_results": {"on_the_method": {"known_error": "We have no test on such salts of divalent manganese, and in our tests on ten ionic halides without moments, to which it gave 4 to 6 eV, HSE06 was 1.1 to 2.6 eV narrower than the measured band gap."}}, "run_times": {"this_property": ["HSE06 single point with band energies (20 atoms, 12 k-points, bands at 6 k-points, spin-polarised): 44 s on 32 vCPUs (AMD EPYC)."]}}